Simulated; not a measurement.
{"formula": "CuC2N3", "space_group": "Cmcm", "property": "vacancy", "of": {"defect": "C vacancy", "charge": 0}, "method": {"name": "r²SCAN+rVV10 supercell, relaxed in a fixed cell", "program": "dft", "known_error": "In 25 pure metals the vacancy's energy was 0.3 eV from the measured one on average and up to 1.1 eV off, and five vacancies other than O's in compounds with a gap were 0.2 to 1.1 eV too low; no alloy or metallic compound was checked, and of magnetic compounds only two oxides, whose O vacancies were 0.3 and 0.9 eV too high."}, "notes": ["It is in a supercell of 108 atoms that repeats every 10.1 Å.", "Only the neutral defect was calculated, though in a crystal with a gap a charged one may cost less.", "The remaining notes are on the crystal's structure and ground state.", "The gap in r²SCAN+rVV10 is typically 20 to 30% too narrow, by our tests."], "caution": "Some of these results are doubtful; see the notes after them.", "structure": {"cell": {"a": 3.37, "b": 5.791, "c": 15.611}, "sites": [["Cu", "4a", 0, 0, 0], ["C", "8f", 0, 0.1842, 0.1767], ["N", "4c", 0, 0.2846, 0.25], ["N", "8f", 0, 0.1197, 0.1059]], "relaxed_in": "r²SCAN+rVV10", "starting_structure": "a calculated one from the Materials Cloud three-dimensional crystals database, as copied in the data set Massive Atomic Diversity"}, "values": {"formation_energy_with_its_atom_put_in_its_element_eV": 0.77, "element_as": "graphite (space group P6_3/mmc)", "change_of_net_moment_muB": 0.0}, "ground_state": {"method": "r²SCAN+rVV10", "program": "dft", "energy_above_hull_meV_per_atom": 346, "magnetic_order": "none"}, "notes_on_the_results": {"notes": ["With no atom moved, it would take 7.62 eV in a run without spin, and perhaps far less with spin.", "Relaxing moves the nearest atoms: 2 N by between 0.61 Å inwards and 0.23 Å outwards. That counts only the distance from the site, and the whole move is up to 1.77 Å. The distances that shorten by 0.4 Å or more, to under 3.6 Å, are 1 N–N from 2.44 to 1.10 Å, 1 Cu–Cu from 3.35 to 2.60 Å, 1 Cu–N from 3.23 to 2.10 Å, 1 Cu–Cu from 3.35 to 2.89 Å, 1 Cu–N from 3.23 to 2.77 Å, 1 C–Cu from 3.71 to 2.92 Å and 14 more, which may include new bonds. One further Cu atom moves by 0.9 Å.", "The crystal's gap in r²SCAN+rVV10 is 2.29 eV, and the vacancy leaves no level deep in it, and no free electrons or holes.", "A learned potential (PET-OMat) gave DFT its first guess. It also pushed the atoms around this vacancy to look for other minima, and the lowest that it reached in that way led DFT to the form that counts. Such a search can miss a still lower one. From the undistorted crystal, DFT reached the same energy. A further starting structure for DFT had a new bond between two of the vacancy's anions. That gave no clearly lower form.", "The crystal lies above a mixture that has elemental C, so C's chemical potential in it may be above the element's, which would raise the energy by as much."]}, "run_times": {"this_property": ["The learned potential PET-OMat, relaxations of a supercell with a vacancy (107 atoms, 1 defect position): 6.1 min on 16 vCPUs (AMD EPYC).", "r²SCAN+rVV10 relaxation in a fixed cell, 4 runs (4 k-points): from 42 s (107 atoms, 9 steps) to 83 s (107 atoms, 20 steps) on 16 vCPUs (AMD EPYC), summing to 4.2 min.", "r²SCAN+rVV10 single point, 8 runs (107 atoms): from 18 s (4 k-points) to 63 s (16 k-points) on 16 vCPUs (AMD EPYC), summing to 4.2 min.", "r²SCAN+rVV10 single point, 2 runs (12 atoms): 4 s (36 k-points) and 5 s (144 k-points) on 4 vCPUs (AMD EPYC 9R45).", "Together these used 3.9 vCPU-hours.", "Its runs, timed or not, include those on the perfect crystal, but not any shared ones behind its element's energy."]}}